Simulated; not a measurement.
{"defect": "a vacancy of N", "place": "4.2 Å inside the electrode from interface 1", "stack": "monoclinic HfO₂(010) between TiN(001) electrodes with 3.7 more O per nm²", "series": ["A vacancy of N, in a stack of monoclinic HfO₂(010) between TiN(001) electrodes with 3.7 more O per nm², by its depth"], "model": "The clean cell has 296 atoms and an area of 107 Å², with sides of 10.6 and 10.7 Å. It repeats the electrode and the oxide with no vacuum, so it's a shorted capacitor with two interfaces, whose outer planes of metal are 21.8 Å apart. The electrode is 5 atomic planes of rock-salt TiN(001). It's strained by +2.5% and −3.0% in the plane, to fit the oxide, which has r²SCAN's lattice. The oxide has 4 O atoms beyond its formula for each interface. From interface 1 to 2, its planes of 8 cations have 12, 16, 16, 16, 16, 16, 16 and 12 O atoms before, between and after them. The learned potential PET-MAD annealed its faces from 2200 K, with springs that kept the electrode whole and the layers from mixing. r²SCAN took the lowest of 3 such stacks, tried 14 local disturbances on it (none of the last round lowered it by over 0.06 eV), and relaxed its atoms and period. It is one model, and a real interface has many structures. ", "method": "Plane-wave PAW DFT, with waves that fade out about a cutoff of 510 eV and end at 561, a shifted 2×2×1 k-mesh and 0.2 eV of Gaussian smearing, extrapolated to none. The meta-GGA r²SCAN relaxed all the atoms. The screened hybrid HSE06, the meta-GGA LAK and the GGA PBEsol are single points on its structures. Each functional's last run had a search for lower electronic states, and a free spin unless a note says otherwise. A hybrid gives the oxide the widest gap of these, and is the least suited to the metal. The learned potential PET-MAD relaxed 16 starts at this site. r²SCAN relaxed 1 of the resulting forms. Before r²SCAN's lowest form was chosen, another learned potential relaxed 64 distortions of the best so far, which gave no new form to try. The lattice is the clean stack's. Every formation energy includes r²SCAN's step to a 4×4×1 mesh, which is −0.17 eV. The oxide's band edges are its bulk's in the same functional, lined up by the potential at its inner atoms. The cell is neutral, so any charge on the defect comes from the electrodes, whose Fermi level sets it. Every value is for this cell's 9.4 × 10¹³ defects per cm², with no correction to a lone defect. Inside the oxide that density favours smaller charges, lowers a positive defect's levels and raises a negative one's. No value has vibrations or temperature.", "known_errors": "Against 10 measured barriers for electrons, in stacks with stoichiometric interfaces, HSE06 was 1.34 eV off on average (42% of their size), mostly too low. That failed our check, as it did no better between like cases than predicting no change. Against 8 measured barriers for electrons, in stacks with oxidised interfaces, HSE06 was 0.80 eV off on average (25% of their size), mostly too low. That failed our check, as it did no better between like cases than predicting no change. A defect's shift of the barrier had the measured sign in 9 of 9 cases in HSE06, as a median over sites, though 7 of those medians were under 0.1 eV. No formation energy or size of a shift was checked. Where this model's barriers differ from a real gate's, a defect inside the oxide can take another charge there, and its energy differs by about its charge times that. In r²SCAN, doubling the cell's area (at one k-point) lowered the formation energies of charged defects inside the oxide by 0.07 to 0.21 eV in HfO₂ (four cases, averaging 3.5% of their mean size) and by 0.4 to 0.5 eV in SiO₂ (three, 23%). It moved two in amorphous Al₂O₃ by −0.1 and +0.7 eV, the second of which had rebuilt the small cell's glass, and two at an interface by up to 0.06 eV. A harder search, from other random starts, agreed within 0.02 eV in 22 of 23 sampled cases, and lowered one O vacancy in a glass by 1.4 eV (23%). Both used only PET-MAD. Further starts from another learned potential lowered 5 of 50 cases by over 0.1 eV, by a median of 0.4 eV (19%) and up to 4.8, and the method says whether this case had those. No search annealed, so a lower form can still be missed, above all in a glass.", "notes": ["In r²SCAN the bonding also changed over 5 Å from the defect (Hf130–O149), which is particular to this model, and the bands' shifts include that dipole."], "conventions": "A formation energy exchanges atoms with N₂ molecules. Edges and peaks count from the Fermi level, and the near atoms' places from the defect, with z rising through the oxide from interface 1 to 2. The barrier runs from the Fermi level to the oxide's conduction edge. The bands' shift fades towards a far electrode because the two are shorted. The barrier's shift follows that of the bands back to the nearer interface, and a positive one raises the electrode's effective work function.", "the_site_in_the_clean_stack_in_r²SCAN": [{"atom": "N60", "bonds_angstrom": ["Ti 2.09", "Ti 2.09", "Ti 2.10", "Ti 2.10", "Ti 2.11", "Ti 2.13"], "bader_charge": -1.85}], "formation_energy_eV": {"HSE06": 2.45, "LAK": 2.54, "r²SCAN": 2.71, "PBEsol": 2.5}, "electron_barrier_of_the_clean_interface_eV": {"HSE06": 1.96, "LAK": 1.81, "r²SCAN": 1.71, "PBEsol": 1.47}, "shift_of_that_barrier_eV": {"HSE06": 0.15, "LAK": 0.11, "r²SCAN": 0.1, "PBEsol": 0.09}, "agreement_of_the_functionals": {"formation_energy": "the same sign in all, with a spread of 0.26 eV, or 10% of its mean size", "shift_of_the_barrier": "the same sign in all, with a spread of 0.06 eV, or 53% of its mean size"}, "relaxed_structure": {"r²SCAN": {"bonds_angstrom": {"Ti93": {"N108": 2.06, "N81": 2.1, "N89": 2.1, "N90": 2.11, "N80": 2.13}, "Ti45": {"N12": 2.04, "N41": 2.09, "N33": 2.1, "N32": 2.12, "N42": 2.13}, "Ti71": {"N68": 2.04, "N69": 2.12, "N59": 2.13, "N41": 2.15, "N89": 2.16}, "Ti65": {"N54": 2.05, "N33": 2.12, "N61": 2.13, "N53": 2.14, "N81": 2.15}, "Ti64": {"N52": 2.08, "N53": 2.1, "N59": 2.11, "N80": 2.13, "N32": 2.15}, "Ti72": {"N51": 2.07, "N69": 2.09, "N61": 2.11, "N42": 2.15, "N90": 2.15}}, "distances_across_the_vacancy_angstrom": {"Ti65–Ti64": {"now": 2.97, "clean": 2.9}, "Ti71–Ti72": {"now": 2.97, "clean": 2.9}, "Ti45–Ti65": {"now": 3.03, "clean": 2.94}, "Ti45–Ti71": {"now": 3.05, "clean": 2.95}, "Ti93–Ti64": {"now": 3.09, "clean": 2.96}, "Ti93–Ti72": {"now": 3.07, "clean": 2.97}}, "broken_bonds_angstrom": {"Hf130–O149": 3.02}, "largest_move_of_a_host_atom_angstrom": {"within 5 Å": 0.09, "beyond": 0.32}, "near_atoms_angstrom": {"Ti71": [2.1, -0.44, 0.0], "Ti45": [-0.01, 0.01, -2.16], "Ti65": [-2.12, 0.44, -0.02], "Ti93": [-0.02, -0.01, 2.18], "Ti72": [-0.32, -2.16, 0.0], "Ti64": [0.3, 2.17, 0.02], "N59": [2.35, 1.68, 0.0], "N61": [-2.38, -1.67, 0.0], "N41": [2.04, -0.42, -2.15], "N89": [2.04, -0.42, 2.16], "N81": [-2.07, 0.43, 2.13], "N80": [0.29, 2.09, 2.15], "N33": [-2.07, 0.43, -2.15], "N32": [0.29, 2.11, -2.13], "N42": [-0.32, -2.09, -2.15], "N90": [-0.32, -2.1, 2.15], "N69": [1.74, -2.52, 0.0], "N53": [-1.77, 2.55, 0.0], "N68": [4.1, -0.83, 0.0], "N12": [-0.02, 0.01, -4.2], "N54": [-4.13, 0.86, -0.01], "N108": [-0.02, -0.04, 4.23], "N51": [-0.64, -4.21, 0.0], "N52": [0.61, 4.22, -0.01]}}}, "electrons": {"HSE06": {"oxide_edges_nearest_the_defect_in_the_clean_stack_eV": {"valence": -3.72, "conduction": 1.96}, "bader_charges": {"Ti93": 1.64, "Ti45": 1.63, "Ti71": 1.55, "Ti65": 1.54, "Ti64": 1.54, "Ti72": 1.55}, "their_changes_from_the_clean_stack": {"Ti93": -0.28, "Ti45": -0.28, "Ti71": -0.27, "Ti65": -0.28, "Ti64": -0.28, "Ti72": -0.27}, "spin_on_the_near_atoms_muB": 0.0, "shift_of_the_oxide's_bands_eV_by_distance_from_that_interface": {"4 Å": 0.13, "8 Å": 0.13, "11 Å": 0.12, "14 Å": 0.1, "17 Å": 0.09}}, "LAK": {"oxide_edges_nearest_the_defect_in_the_clean_stack_eV": {"valence": -2.99, "conduction": 1.81}, "bader_charges": {"Ti93": 1.67, "Ti45": 1.66, "Ti71": 1.58, "Ti65": 1.57, "Ti64": 1.56, "Ti72": 1.57}, "their_changes_from_the_clean_stack": {"Ti93": -0.27, "Ti45": -0.28, "Ti71": -0.28, "Ti65": -0.29, "Ti64": -0.29, "Ti72": -0.29}, "spin_on_the_near_atoms_muB": 0.0, "shift_of_the_oxide's_bands_eV_by_distance_from_that_interface": {"4 Å": 0.08, "8 Å": 0.09, "11 Å": 0.07, "14 Å": 0.06, "17 Å": 0.05}}, "r²SCAN": {"oxide_edges_nearest_the_defect_in_the_clean_stack_eV": {"valence": -2.87, "conduction": 1.71}, "bader_charges": {"Ti93": 1.6, "Ti45": 1.59, "Ti71": 1.52, "Ti65": 1.51, "Ti64": 1.51, "Ti72": 1.52}, "their_changes_from_the_clean_stack": {"Ti93": -0.27, "Ti45": -0.27, "Ti71": -0.27, "Ti65": -0.28, "Ti64": -0.28, "Ti72": -0.27}, "spin_on_the_near_atoms_muB": 0.0, "shift_of_the_oxide's_bands_eV_by_distance_from_that_interface": {"4 Å": 0.08, "8 Å": 0.09, "11 Å": 0.07, "14 Å": 0.06, "17 Å": 0.05}}, "PBEsol": {"oxide_edges_nearest_the_defect_in_the_clean_stack_eV": {"valence": -2.5, "conduction": 1.47}, "bader_charges": {"Ti93": 1.51, "Ti45": 1.5, "Ti71": 1.44, "Ti65": 1.44, "Ti64": 1.44, "Ti72": 1.44}, "their_changes_from_the_clean_stack": {"Ti93": -0.26, "Ti45": -0.25, "Ti71": -0.25, "Ti65": -0.26, "Ti64": -0.25, "Ti72": -0.25}, "spin_on_the_near_atoms_muB": 0.0, "shift_of_the_oxide's_bands_eV_by_distance_from_that_interface": {"4 Å": 0.07, "8 Å": 0.07, "11 Å": 0.06, "14 Å": 0.05, "17 Å": 0.05}}}, "run_times": ["search of the defect's forms with the learned potential PET-MAD (295 atoms): 111 s on 16 vCPUs (AMD EPYC).", "relaxation with r²SCAN, 3 runs (295 to 296 atoms): 136 to 446 s each on 16 vCPUs (AMD EPYC).", "single point with r²SCAN, 4 runs (295 to 296 atoms): 256 to 672 s each on 32 vCPUs (AMD EPYC).", "relaxations with a learned potential, and not DFT (295 atoms): 9 s on one shared H100.", "single point with HSE06 (296 atoms): 221 s on one H100.", "single point with HSE06 (295 atoms): 219 s on one H200.", "single point with LAK, 2 runs (295 to 296 atoms): 731 to 746 s each on 32 vCPUs (AMD EPYC).", "single point with PBEsol, 2 runs (295 to 296 atoms): 467 to 474 s each on 32 vCPUs (AMD EPYC)."]}